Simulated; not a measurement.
{"material": "amorphous SiO₂/largely crystalline HfO₂ with an oxide layer of 75% Li and 25% Al", "family": "dipole layers between amorphous silica and largely crystalline hafnia", "design": {"dopant": "Al", "codopant": "Li", "share": 75}, "added_cations_1e14_per_cm2": {"Al": 1.81, "Li": 5.44}, "method": "Learned potentials made this structure. NEP89 quenched the two films, and PET-MAD relaxed them, and then, with every mass set to 25 u, melted the middle of the stack at 5000 K, held it at 3200 K for 4.5 ps, cooled it to 1400 K in 9 ps and then to 100 K, and relaxed it. r²SCAN at 500 eV (PAW, Γ point, dipole correction) then relaxed it for up to 12 steps, towards 0.12 eV/Å. Atoms tagged 0 stayed where the potentials put them, and those tagged 2 moved as one body. The undoped stacks' and crystalline oxides' values were calculated beforehand in the DFT code, with the same PAW files. A threshold shift is the vacuum step of a blank, which is the same stack with a layer of HfO₂, less this stack's.", "check_against_measurements": "This method missed its check: for six elements, differences between mean shifts were 0.32 V off, where 0.25 was allowed and predicting no change gives 0.44. That supports a large change's direction, and not its size. The other quantities are unchecked. Measured with Al alone, in other stacks: +40 mV for each 10¹⁴/cm² (Suarez-Segovia et al., IEEE Electron Device Letters), and +0.12 V for 0.56 nm of its oxide (Zheng et al., IEEE Transactions on Electron Devices, 2022). No measured shift was compared for Li.", "limits": "There is no silicon channel, gate metal or fixed charge, and the layer was put at the interface by hand. The potentials have no explicit long-range electrostatics. PET-MAD's energies favour large dipoles more than r²SCAN's do, so it probably exaggerates differences between layers. The slab's free faces can set its gap. The melt's height is fixed by an assumed volume for each oxide, which the added thickness mostly repeats.", "note": "This is one small glass. Its step scatters from glass to glass by 0.6 to 1.2 V, depending on the layer, so only the mean of many is a prediction. A state's shares are as the DFT code divides it among the atoms, and another division would give other shares.", "zero_of_the_shifts": "The blank only adds HfO₂ to HfO₂, which should shift nothing, yet its vacuum step lies 0.26 ± 0.05 V from that of the stack with no layer, for an unknown cause. So the zero of these shifts is unsure by about that much, and those from the blank were mostly more negative than the measured ones.", "threshold_shift_of_all_cells_V": {"mean": -0.633, "standard_error": 0.081, "cells": 126, "mean_from_the_stack_with_no_layer": -0.372}, "r2SCAN": {"vacuum_step_hafnia_less_silica_eV": -1.442, "slab_gap_eV": 4.05, "highest_filled_state_shares": {"Si": 0.02, "O": 0.93, "Hf": 0.02, "Al": 0.0, "Li": 0.03}, "lowest_empty_state_shares": {"Si": 0.0, "O": 0.39, "Hf": 0.61, "Al": 0.0, "Li": 0.0}, "threshold_shift_V": -0.066, "largest_force_left_eV_per_angstrom": 0.085, "dopants": {"Al": {"effective_coordination_number": 4.81, "oxygen_bond_angstrom": 1.831, "share_of_its_oxygens_on_Si": 0.3, "share_of_its_oxygens_on_Hf": 0.7}, "Li": {"effective_coordination_number": 2.83, "oxygen_bond_angstrom": 1.994, "share_of_its_oxygens_on_Si": 0.47, "share_of_its_oxygens_on_Hf": 0.6}}, "Si_O_Si_bridges": 43, "oxygens_on_one_Si": 11, "O_O_bonds": 0}, "structure_from_the_learned_potentials": {"cell_angstrom": [10.5, 10.5, 28.0], "elements": "Si O O O O O O Si O Si O O Si O Si Si O O O O O O O Si O Si Si Si O Si O O Si O Si O O O Si Si O O O O O O Si Si O O O O O O Si Si O O O O O Si Si O O O O Si O Si O Si O Hf Hf O Hf Hf Hf O O Hf Hf O O Hf Hf O Hf O O O O O O O Hf O Hf Hf O O O Hf O O O O O O Hf O O Hf O O O Hf O O O Hf O O O Hf O Hf O O O O O O O Hf Hf O Hf Hf O O O O Al O Al O O Li Li Li O Li Li O O Li", "tags": "00010101010100010110011010101001110000010110100111100011001011001011111012222121222122121121212221111221221122111111122222211221112121211221211111111111111111", "positions_angstrom": [[4.192, 7.309, 6.514], [10.113, 2.678, 7.19], [5.676, 0.878, 5.392], [4.154, 4.308, 12.426], [7.445, 2.252, 6.897], [4.077, 7.916, 12.747], [2.158, 2.069, 6.668], [3.988, 7.212, 14.223], [2.629, 6.923, 6.286], [2.342, 0.912, 12.284], [1.363, 6.406, 8.614], [2.284, 5.262, 10.907], [7.486, 5.762, 8.848], [6.693, 7.176, 8.735], [5.198, 10.013, 6.211], [8.546, 0.274, 10.094], [8.448, 8.192, 6.647], [7.899, 5.45, 10.378], [5.179, 6.145, 14.549], [10.499, 6.681, 6.246], [5.989, 3.708, 5.524], [3.913, 3.35, 10.065], [2.482, 7.804, 10.518], [3.377, 1.341, 7.464], [3.136, 10.166, 11.603], [1.363, 6.176, 6.986], [10.423, 9.79, 12.411], [5.959, 2.256, 6.274], [4.147, 8.33, 15.375], [1.162, 3.162, 7.35], [6.44, 9.789, 7.232], [9.238, 9.498, 13.452], [1.509, 6.556, 10.203], [9.883, 10.318, 10.934], [8.837, 1.728, 7.494], [5.156, 6.067, 6.154], [8.263, 9.516, 9.05], [6.666, 4.734, 7.894], [5.213, 7.354, 9.352], [8.815, 7.021, 13.934], [4.788, 8.552, 5.608], [8.087, 5.538, 14.026], [4.779, 5.916, 10.148], [4.737, 2.256, 7.374], [7.363, 0.544, 11.181], [1.644, 3.34, 8.905], [6.424, 5.077, 6.3], [7.068, 1.253, 12.677], [6.545, 0.132, 13.676], [7.374, 3.639, 15.239], [8.568, 7.166, 12.299], [8.926, 6.031, 8.164], [8.643, 1.626, 9.102], [3.774, 10.405, 6.88], [4.534, 2.92, 13.263], [9.136, 5.904, 11.368], [4.245, 7.67, 8.111], [7.83, 5.786, 5.799], [4.962, 8.542, 10.427], [1.404, 4.589, 6.663], [0.923, 8.51, 12.446], [3.605, 8.629, 11.368], [8.938, 6.659, 6.654], [8.978, 0.225, 6.882], [9.63, 4.574, 12.143], [2.813, 1.052, 8.961], [10.476, 6.517, 10.687], [2.6, 2.427, 9.807], [1.854, 2.062, 11.186], [3.871, 4.768, 10.886], [2.473, 6.608, 14.264], [8.029, 9.513, 7.44], [4.521, 6.738, 18.28], [9.479, 1.633, 22.182], [4.231, 9.466, 21.081], [0.732, 8.028, 22.605], [5.98, 1.631, 22.182], [9.034, 3.66, 13.93], [9.479, 6.882, 22.181], [0.647, 9.743, 18.945], [2.481, 8.35, 20.788], [7.729, 9.469, 21.084], [2.481, 6.879, 22.178], [4.321, 4.358, 18.977], [0.727, 5.587, 22.547], [0.73, 4.216, 21.079], [7.85, 8.477, 17.151], [7.725, 5.589, 22.554], [2.349, 0.677, 18.583], [0.915, 8.956, 15.242], [7.731, 2.782, 22.608], [9.174, 4.531, 16.858], [5.98, 3.102, 20.792], [2.694, 4.321, 16.818], [7.731, 8.031, 22.608], [4.23, 8.028, 22.607], [7.729, 4.219, 21.082], [0.309, 3.557, 14.614], [0.741, 8.661, 17.134], [4.037, 8.456, 17.336], [7.714, 9.592, 18.895], [2.48, 3.099, 20.787], [4.228, 2.778, 22.606], [6.778, 5.632, 15.544], [7.725, 0.34, 22.556], [9.468, 0.38, 20.597], [0.948, 0.499, 12.976], [9.419, 9.792, 16.848], [0.733, 2.778, 22.606], [2.476, 0.375, 20.596], [2.668, 5.515, 18.411], [7.083, 6.63, 17.526], [5.895, 4.507, 17.074], [4.386, 3.206, 16.832], [2.503, 9.858, 17.119], [2.168, 7.27, 17.528], [3.383, 1.755, 13.167], [0.731, 9.466, 21.08], [9.479, 8.354, 20.793], [5.975, 0.379, 20.596], [0.727, 0.337, 22.549], [4.23, 4.217, 21.079], [2.477, 5.625, 20.595], [6.0, 9.476, 16.976], [4.002, 1.708, 18.172], [5.98, 6.88, 22.181], [5.974, 5.628, 20.595], [7.708, 3.051, 17.192], [0.762, 1.774, 18.291], [9.652, 7.406, 17.722], [4.231, 0.337, 22.552], [7.691, 1.664, 18.789], [5.981, 8.353, 20.793], [5.91, 2.427, 12.571], [9.468, 5.629, 20.596], [9.393, 5.581, 18.45], [5.986, 0.494, 18.438], [9.48, 3.104, 20.793], [2.48, 1.63, 22.179], [9.496, 0.708, 18.377], [4.23, 5.586, 22.551], [6.06, 1.756, 16.804], [7.623, 4.507, 18.971], [0.734, 4.858, 18.896], [1.135, 7.758, 14.004], [8.467, 1.971, 13.091], [5.888, 5.534, 18.645], [7.841, 7.677, 15.123], [10.31, 6.689, 14.351], [5.947, 0.286, 15.355], [0.179, 3.073, 16.518], [0.911, 3.88, 11.975], [4.514, 3.187, 14.852], [1.548, 4.954, 15.017], [9.903, 10.347, 15.0], [9.186, 1.854, 16.709], [4.303, 9.718, 18.985], [7.462, 9.21, 13.001]]}, "structure_after_r2SCAN": {"cell_angstrom": [10.5, 10.5, 28.0], "elements": "Si O O O O O O Si O Si O O Si O Si Si O O O O O O O Si O Si Si Si O Si O O Si O Si O O O Si Si O O O O O O Si Si O O O O O O Si Si O O O O O Si Si O O O O Si O Si O Si O Hf Hf O Hf Hf Hf O O Hf Hf O O Hf Hf O Hf O O O O O O O Hf O Hf Hf O O O Hf O O O O O O Hf O O Hf O O O Hf O O O Hf O O O Hf O Hf O O O O O O O Hf Hf O Hf Hf O O O O Al O Al O O Li Li Li O Li Li O O Li", "tags": "00010101010100010110011010101001110000010110100111100011001011001011111012222121222122121121212221111221221122111111122222211221112121211221211111111111111111", "positions_angstrom": [[4.192, 7.309, 6.514], [10.113, 2.678, 7.19], [5.676, 0.878, 5.392], [4.115, 4.352, 12.409], [7.445, 2.252, 6.897], [4.072, 7.982, 12.679], [2.158, 2.069, 6.668], [4.003, 7.356, 14.182], [2.629, 6.923, 6.286], [2.311, 0.932, 12.274], [1.363, 6.406, 8.614], [2.262, 5.32, 10.916], [7.486, 5.762, 8.848], [6.693, 7.176, 8.735], [5.198, 10.013, 6.211], [8.556, 0.282, 10.082], [8.448, 8.192, 6.647], [7.893, 5.438, 10.367], [5.212, 6.346, 14.527], [10.499, 6.681, 6.246], [5.989, 3.708, 5.524], [3.884, 3.368, 10.073], [2.487, 7.856, 10.443], [3.377, 1.341, 7.464], [3.122, 10.215, 11.563], [1.363, 6.176, 6.986], [10.462, 9.723, 12.333], [5.959, 2.256, 6.274], [4.101, 8.553, 15.26], [1.162, 3.162, 7.35], [6.44, 9.789, 7.232], [9.236, 9.311, 13.358], [1.496, 6.603, 10.19], [9.895, 10.292, 10.903], [8.837, 1.728, 7.494], [5.156, 6.067, 6.154], [8.263, 9.516, 9.05], [6.666, 4.734, 7.894], [5.213, 7.354, 9.352], [8.83, 7.406, 13.775], [4.788, 8.552, 5.608], [8.08, 5.844, 13.906], [4.771, 5.931, 10.145], [4.737, 2.256, 7.374], [7.44, 0.59, 11.241], [1.644, 3.34, 8.905], [6.424, 5.077, 6.3], [7.14, 1.419, 12.705], [6.734, 0.255, 13.709], [7.292, 3.888, 15.109], [8.512, 7.319, 12.118], [8.926, 6.031, 8.164], [8.643, 1.626, 9.102], [3.774, 10.405, 6.88], [4.486, 2.976, 13.245], [9.117, 6.004, 11.32], [4.245, 7.67, 8.111], [7.83, 5.786, 5.799], [4.974, 8.582, 10.393], [1.404, 4.589, 6.663], [1.001, 8.503, 12.387], [3.596, 8.678, 11.304], [8.938, 6.659, 6.654], [8.978, 0.225, 6.882], [9.649, 4.715, 12.131], [2.813, 1.052, 8.961], [10.455, 6.616, 10.631], [2.585, 2.428, 9.812], [1.818, 2.071, 11.182], [3.835, 4.801, 10.871], [2.509, 6.703, 14.269], [8.029, 9.513, 7.44], [4.438, 7.046, 18.155], [9.406, 1.969, 22.044], [4.159, 9.802, 20.943], [0.66, 8.363, 22.468], [5.908, 1.967, 22.045], [9.043, 3.96, 13.943], [9.406, 7.218, 22.043], [0.59, 10.078, 18.818], [2.408, 8.686, 20.651], [7.656, 9.805, 20.946], [2.408, 7.215, 22.04], [4.253, 4.681, 18.843], [0.654, 5.923, 22.41], [0.658, 4.552, 20.942], [7.8, 8.784, 17.029], [7.652, 5.925, 22.417], [2.312, 0.972, 18.443], [0.887, 9.104, 15.119], [7.659, 3.117, 22.47], [8.933, 5.015, 16.621], [5.908, 3.438, 20.655], [2.64, 4.595, 16.709], [7.659, 8.367, 22.471], [4.157, 8.364, 22.469], [7.656, 4.555, 20.944], [0.379, 3.768, 14.509], [0.685, 8.972, 17.019], [3.97, 8.755, 17.209], [7.662, 9.922, 18.765], [2.408, 3.435, 20.65], [4.156, 3.114, 22.469], [6.883, 5.914, 15.474], [7.653, 0.676, 22.419], [9.396, 0.716, 20.459], [0.899, 0.477, 12.941], [9.367, 10.138, 16.696], [0.66, 3.114, 22.468], [2.403, 0.711, 20.458], [2.578, 5.823, 18.274], [7.049, 6.976, 17.542], [5.868, 4.821, 16.981], [4.354, 3.512, 16.778], [2.446, 10.166, 16.965], [2.094, 7.584, 17.431], [3.351, 1.78, 13.158], [0.658, 9.802, 20.942], [9.406, 8.69, 20.655], [5.903, 0.715, 20.459], [0.654, 0.673, 22.412], [4.158, 4.553, 20.942], [2.404, 5.961, 20.457], [5.929, 9.771, 16.865], [3.971, 2.018, 18.104], [5.908, 7.215, 22.044], [5.902, 5.964, 20.457], [7.636, 3.359, 17.084], [0.743, 2.084, 18.143], [9.601, 7.755, 17.638], [4.158, 0.672, 22.414], [7.642, 1.97, 18.664], [5.909, 8.688, 20.655], [5.871, 2.462, 12.582], [9.395, 5.965, 20.458], [9.292, 5.922, 18.298], [5.935, 0.788, 18.316], [9.407, 3.44, 20.655], [2.408, 1.966, 22.042], [9.449, 1.036, 18.242], [4.157, 5.922, 22.413], [6.014, 2.057, 16.706], [7.585, 4.788, 18.85], [0.632, 5.172, 18.723], [1.163, 7.813, 13.99], [8.486, 2.227, 13.085], [5.815, 5.876, 18.521], [7.848, 7.926, 15.08], [10.264, 6.854, 14.236], [5.899, 0.525, 15.274], [0.32, 3.257, 16.422], [0.91, 3.964, 12.211], [4.401, 3.313, 14.813], [1.79, 4.984, 14.947], [9.821, 10.517, 14.81], [9.187, 2.263, 16.619], [4.223, 10.029, 18.853], [7.375, 9.403, 12.624]]}, "run_times": ["melt and quench of 2 cells with the learned potential PET-MAD, 64 runs (158 atoms): 1,994 to 8,509 s each on 4 vCPUs (AMD EPYC, Intel Xeon).", "r²SCAN relaxation, 126 runs (158 atoms): 89 to 1,089 s each on 16 vCPUs (AMD EPYC, Intel Xeon).", "HSE06 single point, 4 runs (158 atoms): 384 to 628 s each on 16 vCPUs (AMD EPYC, Intel Xeon)."]}